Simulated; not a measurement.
{"material": "amorphous Al₂Hf₂O₇ on Ge", "family": "amorphous insulators on silicon, germanium and other cubic channels", "design": {"channel": "Ge", "host": "Hf", "guest": "Al", "share": 0.5, "nitrogen": 0}, "what": "one cell of amorphous Al₂Hf₂O₇", "formula": "Al20Hf20O70", "method": "Quenched from the melt with the learned potential PET-MAD, which also gave the vibrations, and relaxed with its cell in r²SCAN (our DFT code). The gap with vibrations is from one snapshot, so its difference from the gap at rest is noisy. A gap is at Γ. It passes over one filled level for every 20 anions, and up to as many empty ones that are spread over fewer than ten atoms. The optical permittivity is from r²SCAN in VASP.", "check_against_measurements": {"summary": "This method failed its check, against internal photoemission from one group on 12 channels and photoemission from seven groups on silicon. Between channels, a change in the insulator's conduction edge over the channel's valence edge was 0.68 eV off (root mean square), where 0.5 was allowed and predicting no change gives 0.70. A change of insulator was 0.69 eV off for electrons, against 0.64, and 0.87 for holes, against 0.92. Without silica, both were about twice as far off as predicting no change. Against internal photoemission, the conduction edges of insulators other than silica lay 0.5 eV too low on silicon, on average, and 0.5 eV too high on germanium. Barriers for holes were 0.7 eV too high on average, and Al₂O₃'s and HfO₂'s on silicon 0.9 to 2.3 eV too high. Nine of the alloy channels weren't compared, SiGe among them. The channel's gap, which the barrier for electrons subtracts, is unchecked, as are the density, the permittivity and the bonds.", "properties": {}}, "caveats": ["By our own rule, a cell is partly crystallised if its cations' strongest Bragg peak is over half a perfect crystal's. Glassy ones have 0.15 to 0.4 of it, and some lie between.", "The hybrid's gaps of these glasses can miss those of real films by about 2 eV either way. Silica's is 9.9 eV against a measured 8.9 (Afanas'ev and Stesmans, 2000)."], "quench_ps": 13.8, "partly_crystallised": false, "density_g_cm3": 6.605, "optical_permittivity_zz": 3.562, "gap_ev": {"r2scan": 4.712, "hse06": 5.762, "dielectric_dependent_pbe0": 6.805, "dielectric_dependent_pbe0_with_vibrations": 6.727}, "cations": {"Al": {"anions_around": 4.6, "median_bond_angstrom": 1.808}, "Hf": {"anions_around": 6.6, "median_bond_angstrom": 2.128}}, "largest_force_left_ev_angstrom": 0.027, "structure_from_learned_potential": {"lattice_angstrom": [[10.969, 0.0, 0.0], [0.0, 10.969, 0.0], [0.0, 0.0, 10.969]], "sites_fractional": [["O", 0.7333, 0.0689, 0.5958], ["O", 0.1967, 0.3906, 0.5133], ["O", 0.6521, 0.5876, 0.9944], ["O", 0.3392, 0.4156, 0.8279], ["O", 0.7647, 0.4829, 0.4072], ["Al", 0.8196, 0.0378, 0.1985], ["O", 0.9248, 0.3694, 0.2627], ["O", 0.1515, 0.3417, 0.2653], ["O", 0.6757, 0.3422, 0.1348], ["Hf", 0.7596, 0.6913, 0.4604], ["O", 0.778, 0.2688, 0.4911], ["Al", 0.0032, 0.8765, 0.5022], ["O", 0.9471, 0.9695, 0.6215], ["O", 0.0989, 0.3746, 0.765], ["Al", 0.164, 0.6685, 0.1069], ["O", 0.5368, 0.0443, 0.3837], ["Al", 0.573, 0.4523, 0.0598], ["Hf", 0.0218, 0.2868, 0.1284], ["Al", 0.4526, 0.0719, 0.9956], ["Hf", 0.3657, 0.3648, 0.4787], ["Al", 0.0525, 0.5765, 0.55], ["O", 0.4783, 0.087, 0.1586], ["O", 0.2531, 0.5694, 0.0053], ["Al", 0.0926, 0.2955, 0.6023], ["O", 0.6015, 0.36, 0.9145], ["O", 0.0302, 0.2406, 0.4404], ["O", 0.8345, 0.9655, 0.8917], ["O", 0.9274, 0.3914, 0.9888], ["O", 0.8566, 0.4587, 0.7594], ["O", 0.9713, 0.2012, 0.6629], ["O", 0.0308, 0.0089, 0.414], ["Al", 0.6453, 0.6961, 0.8633], ["O", 0.1642, 0.0802, 0.7969], ["O", 0.3743, 0.4604, 0.3225], ["O", 0.5406, 0.5664, 0.1803], ["O", 0.3862, 0.1787, 0.8895], ["Hf", 0.8917, 0.1153, 0.5039], ["Hf", 0.98, 0.0526, 0.7855], ["Hf", 0.266, 0.4503, 0.165], ["O", 0.5039, 0.8007, 0.2331], ["Hf", 0.9407, 0.8252, 0.9468], ["O", 0.1289, 0.7817, 0.5043], ["O", 0.4316, 0.2592, 0.629], ["O", 0.4497, 0.4924, 0.5895], ["O", 0.6925, 0.9421, 0.1859], ["Hf", 0.7285, 0.2319, 0.9776], ["O", 0.3372, 0.2137, 0.3616], ["Al", 0.9505, 0.3458, 0.8255], ["Hf", 0.2809, 0.7536, 0.6216], ["O", 0.9792, 0.4277, 0.5455], ["O", 0.6821, 0.8347, 0.5221], ["O", 0.623, 0.8523, 0.7717], ["O", 0.8672, 0.2088, 0.8593], ["Hf", 0.7499, 0.3253, 0.3115], ["Al", 0.3257, 0.312, 0.9515], ["O", 0.6139, 0.0821, 0.9453], ["Hf", 0.6011, 0.1724, 0.549], ["Hf", 0.5126, 0.4099, 0.7539], ["Al", 0.5441, 0.6248, 0.6025], ["O", 0.2816, 0.9239, 0.6876], ["O", 0.0743, 0.5308, 0.1312], ["O", 0.0683, 0.1268, 0.1989], ["Hf", 0.109, 0.9492, 0.1533], ["Hf", 0.3242, 0.1066, 0.6957], ["O", 0.0183, 0.601, 0.8774], ["Hf", 0.211, 0.8991, 0.869], ["O", 0.0365, 0.8542, 0.7985], ["O", 0.8479, 0.1682, 0.102], ["O", 0.5669, 0.2789, 0.3794], ["Hf", 0.79, 0.4264, 0.5846], ["Al", 0.8961, 0.6163, 0.7589], ["O", 0.6364, 0.8161, 0.9851], ["O", 0.3551, 0.9511, 0.9662], ["Al", 0.1731, 0.6963, 0.362], ["O", 0.1343, 0.7995, 0.0218], ["O", 0.8071, 0.1271, 0.3301], ["O", 0.0586, 0.9973, 0.9768], ["Al", 0.6764, 0.9406, 0.8917], ["Al", 0.5741, 0.891, 0.625], ["Hf", 0.1997, 0.5445, 0.8279], ["Al", 0.0461, 0.3992, 0.3825], ["Al", 0.9581, 0.5477, 0.0238], ["Al", 0.475, 0.168, 0.3012], ["O", 0.2376, 0.9859, 0.2733], ["O", 0.7678, 0.6954, 0.267], ["O", 0.4152, 0.3793, 0.0725], ["O", 0.925, 0.6565, 0.6057], ["Al", 0.9155, 0.7641, 0.2403], ["O", 0.9003, 0.6895, 0.0799], ["O", 0.1873, 0.3177, 0.0339], ["Hf", 0.6459, 0.7159, 0.1362], ["O", 0.0783, 0.5661, 0.391], ["O", 0.1758, 0.5938, 0.6492], ["O", 0.3154, 0.6904, 0.4431], ["O", 0.573, 0.6395, 0.4374], ["Al", 0.5499, 0.9552, 0.2508], ["O", 0.5494, 0.5922, 0.7752], ["O", 0.907, 0.7959, 0.4028], ["O", 0.2681, 0.6393, 0.2254], ["O", 0.0848, 0.7678, 0.2404], ["Hf", 0.442, 0.6399, 0.3198], ["O", 0.7044, 0.5884, 0.6139], ["O", 0.9224, 0.9134, 0.1635], ["Hf", 0.1683, 0.1307, 0.3669], ["O", 0.4944, 0.0348, 0.6349], ["O", 0.8103, 0.7147, 0.8458], ["O", 0.4641, 0.7661, 0.6162], ["O", 0.2104, 0.1616, 0.5676], ["O", 0.2649, 0.7226, 0.8098], ["O", 0.6495, 0.325, 0.6636]]}, "structure_after_r2scan": {"lattice_angstrom": [[11.028, -0.265, -0.109], [-0.265, 10.789, -0.17], [-0.109, -0.17, 11.059]], "sites_fractional": [["O", 0.7181, 0.0608, 0.5912], ["O", 0.1981, 0.3841, 0.5017], ["O", 0.6493, 0.592, 0.9991], ["O", 0.3399, 0.416, 0.8299], ["O", 0.7689, 0.4838, 0.4025], ["Al", 0.8204, 0.0339, 0.1944], ["O", 0.9274, 0.3631, 0.2699], ["O", 0.151, 0.3403, 0.2645], ["O", 0.6736, 0.3508, 0.1389], ["Hf", 0.7515, 0.6871, 0.4508], ["O", 0.7764, 0.2655, 0.4916], ["Al", 0.0025, 0.87, 0.5077], ["O", 0.9395, 0.964, 0.623], ["O", 0.1042, 0.3724, 0.7597], ["Al", 0.1615, 0.6644, 0.1068], ["O", 0.5342, 0.054, 0.3805], ["Al", 0.5689, 0.4552, 0.0623], ["Hf", 0.0174, 0.2859, 0.1291], ["Al", 0.464, 0.0813, 0.9905], ["Hf", 0.3685, 0.3726, 0.4754], ["Al", 0.056, 0.5898, 0.5497], ["O", 0.4835, 0.0958, 0.1563], ["O", 0.253, 0.5686, 0.0076], ["Al", 0.0959, 0.2951, 0.5977], ["O", 0.6017, 0.3628, 0.915], ["O", 0.024, 0.2355, 0.4431], ["O", 0.8433, 0.9613, 0.9039], ["O", 0.8978, 0.3855, 0.004], ["O", 0.8607, 0.4471, 0.7575], ["O", 0.9672, 0.2038, 0.6638], ["O", 0.0267, 0.0022, 0.4197], ["Al", 0.6538, 0.6948, 0.8661], ["O", 0.1649, 0.0798, 0.7984], ["O", 0.371, 0.465, 0.3218], ["O", 0.5237, 0.576, 0.1734], ["O", 0.3914, 0.1813, 0.8822], ["Hf", 0.8835, 0.107, 0.5027], ["Hf", 0.9825, 0.043, 0.7906], ["Hf", 0.2663, 0.4485, 0.1623], ["O", 0.4947, 0.8098, 0.2327], ["Hf", 0.9437, 0.8206, 0.9542], ["O", 0.1231, 0.7712, 0.515], ["O", 0.4296, 0.2618, 0.6232], ["O", 0.4422, 0.4993, 0.5978], ["O", 0.6865, 0.9397, 0.1809], ["Hf", 0.7431, 0.2566, 0.9804], ["O", 0.3362, 0.2132, 0.3637], ["Al", 0.9524, 0.3219, 0.7882], ["Hf", 0.2919, 0.7529, 0.625], ["O", 0.9843, 0.4292, 0.5455], ["O", 0.6826, 0.8348, 0.51], ["O", 0.6456, 0.8619, 0.7641], ["O", 0.879, 0.1986, 0.8641], ["Hf", 0.7527, 0.3205, 0.3098], ["Al", 0.3196, 0.3083, 0.9476], ["O", 0.6226, 0.0909, 0.9445], ["Hf", 0.5945, 0.1768, 0.5453], ["Hf", 0.5122, 0.4089, 0.7551], ["Al", 0.5472, 0.63, 0.6057], ["O", 0.2794, 0.9235, 0.691], ["O", 0.0729, 0.5175, 0.1253], ["O", 0.0581, 0.1247, 0.2054], ["Hf", 0.1077, 0.95, 0.1578], ["Hf", 0.3242, 0.1081, 0.695], ["O", 0.0223, 0.5917, 0.8827], ["Hf", 0.2139, 0.8992, 0.8734], ["O", 0.0343, 0.8487, 0.8036], ["O", 0.8412, 0.1695, 0.1068], ["O", 0.5653, 0.2899, 0.3808], ["Hf", 0.7933, 0.4333, 0.5798], ["Al", 0.9054, 0.6094, 0.7651], ["O", 0.6358, 0.8197, 0.9773], ["O", 0.3615, 0.9563, 0.9657], ["Al", 0.1719, 0.6997, 0.3618], ["O", 0.1369, 0.7977, 0.0251], ["O", 0.8058, 0.1174, 0.3308], ["O", 0.0677, 0.9975, 0.9821], ["Al", 0.684, 0.9487, 0.8934], ["Al", 0.5968, 0.9088, 0.6218], ["Hf", 0.2031, 0.5435, 0.8289], ["Al", 0.0517, 0.3972, 0.3866], ["Al", 0.953, 0.5388, 0.0232], ["Al", 0.4706, 0.1758, 0.2994], ["O", 0.2348, 0.9909, 0.2793], ["O", 0.7578, 0.6985, 0.2578], ["O", 0.4122, 0.3747, 0.0713], ["O", 0.9258, 0.6484, 0.6144], ["Al", 0.9136, 0.7567, 0.2389], ["O", 0.907, 0.6816, 0.0829], ["O", 0.1828, 0.309, 0.0303], ["Hf", 0.6338, 0.7294, 0.1332], ["O", 0.0816, 0.5647, 0.3923], ["O", 0.1827, 0.5894, 0.6489], ["O", 0.3158, 0.7113, 0.4399], ["O", 0.5648, 0.631, 0.4372], ["Al", 0.5485, 0.9656, 0.2468], ["O", 0.5569, 0.5939, 0.7745], ["O", 0.9106, 0.7797, 0.4025], ["O", 0.2623, 0.6393, 0.2277], ["O", 0.0832, 0.7665, 0.2417], ["Hf", 0.4374, 0.6506, 0.3191], ["O", 0.7035, 0.5903, 0.6077], ["O", 0.9191, 0.9076, 0.1629], ["Hf", 0.1635, 0.1339, 0.3726], ["O", 0.4918, 0.0382, 0.6336], ["O", 0.8163, 0.7031, 0.8515], ["O", 0.4733, 0.7724, 0.6207], ["O", 0.2041, 0.159, 0.5709], ["O", 0.2696, 0.725, 0.8138], ["O", 0.6477, 0.3339, 0.6584]]}, "run_times": ["r²SCAN and HSE06 on the channel's crystal in our DFT code (8 atoms): 44 s on 16 vCPUs (Intel Xeon).", "melt, quench and vibrations of the glass with PET-MAD, 6 runs (110 atoms): 1,183 to 3,055 s each on 4 vCPUs (AMD EPYC, Intel Xeon).", "r²SCAN relaxation of the glass in our DFT code, 6 runs (110 atoms): 103 to 421 s each on 16 vCPUs (AMD EPYC, Intel Xeon).", "levels of the glass in our DFT code, once with HSE06 and twice with dielectric-dependent PBE0, 6 runs (110 atoms): 289 to 497 s each on 16 vCPUs (AMD EPYC).", "melt and quench of the insulator on the channel with PET-MAD, 10 runs (236 atoms): 533 to 1,463 s each on 16 vCPUs (AMD EPYC, Intel Xeon).", "r²SCAN relaxation of the stack in our DFT code, 10 runs (236 atoms): 237 to 532 s each on 16 vCPUs (AMD EPYC, Intel Xeon)."]}